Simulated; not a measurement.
{"property": "core-level binding energies and their shifts (XPS)", "surface": "bare rutile TiO₂(110)", "species": "What this step leaves on the surface.", "step": "Dissociative adsorption, on bare rutile TiO₂(110): MoO₂Cl₂ dissociates at its bond to Cl", "equation": "MoO₂Cl₂ → MoO₂Cl* + Cl*", "notation": "A star marks what is bound to the surface.", "molecules": ["MoO₂Cl₂, dichlorodioxomolybdenum"], "structure_from": "r²SCAN+rVV10 in our DFT code relaxed it, after a search with a learned potential. In that functional the step's energy is -2.53 eV, where a negative one is downhill. That doesn't show that the step occurs, and the product may have lower forms.", "series": ["Core levels after a step on several surfaces: MoO₂Cl₂ dissociates at its bond to Cl, changing the surface"], "slab": "The slab was cut from the bulk crystal, with 3 trilayers, of which the lowest is held. Its back has split water, which stands in for the crystal below. Here its cell has 80 O, 36 Ti, 12 H, Mo and 2 Cl in all, on 1.15 nm², which makes 0.87 of the added species per nm². Binding on this face swings with the number of layers. On the bare slab, split water is bound about 0.1 eV (8%) more strongly than the mean for six and seven layers, and NH₃ within 2% of it. The slab's highest filled level lies in its lower half, about 0.3 eV inside the upper half's gap.", "definition": "A binding energy is the energy that takes one electron out of that atom's core shell, with the other electrons relaxed and the nuclei held, as in the main line of an X-ray photoelectron spectrum (XPS). It counts from the clean face's vacuum level, with the substrate's own lines held where they are on the clean face, as spectra are aligned in practice. A measured spectrum counts from the sample's Fermi level, and so lies several eV lower, so it's the distances between the lines here, the substrate's included, that compare with one. A shift is this line less the other, so that a positive one is a higher binding energy. Its initial-state part is the change in the depth of the shell's Kohn–Sham level without a hole, and its final-state part is the rest, which is negative where the hole is better screened. Satellites, multiplets and vibrations are left out.", "method": "Plane-wave PAW DFT in VASP 6.6.1, in r²SCAN, HSE06 and PBEsol, all on that one structure, with a cutoff of 450 eV, real-space projectors, Gaussian smearing of 0.05 eV, a shifted 2×2 mesh, and the Coulomb kernel cut off across the vacuum. The PAW files are O, Ti_sv, H, Mo_sv and Cl_GW. Each energy is the difference of two self-consistent total energies, with and without the hole (ΔSCF). The hole is spherical and has no spin, and the rest of the core is frozen. The runs have no spin. The electron leaves the slab. Our own classical correction turns the thin slab, with a hole in every cell, into a thick solid with one hole. It treats the hole as a charge in a layered dielectric (after Komsa and Pasquarello, Phys. Rev. Lett. 110, 095505, 2013), whose permittivity is the slab's own answer to a field in r²SCAN. With a hole the bands' fillings are held, with few or no empty bands, so VASP's warnings of too few bands and of their order are expected. The energy is minimised until a step gains under 3 meV, or for at most 16 steps (twice, if those still gain over 30), in PBEsol from the ground state's orbitals, and then in each other functional from the last one's. That aims at the state which grows out of the ground state, though where the hole pulls an empty level down, electrons can drift into it. HSE06 took one point of that mesh, plus r²SCAN's change from there to the whole mesh. Charges are Bader's, from critic2, and count the hole's own. They're only a rough guide to a shift, since a hole makes its atom's basin swell, and the border between two atoms of one element moves easily. So a species' gain of Bader electrons overstates what the hole draws from the slab, most of all where its atom is bonded to the surface. A bond here is a distance within about 0.4 Å of the sum of two covalent radii.", "scale": "", "known_errors": "Our lab check was on OH, water and small molecules on oxides, half of them on TiO₂. r²SCAN missed 14 measured shifts between two lines of one element in one sample by 0.30 eV on average, or 11% of their mean size (HSE06 by 0.31 eV and PBEsol by 0.29 eV), and by 1.1 at most, and had the right sign in 14 of the 14 of 0.2 eV or more. It missed 4 distances between lines of unlike elements by 0.34 eV on average, or 0.16% (HSE06 by 0.26 eV and PBEsol by 0.53 eV), and by 0.5 at most. That met our own marks. It had no case like this one, with such a species on this sort of substrate, so these values' errors may be larger. A transition metal's own line in a compound is less sure: r²SCAN missed 6 measured shifts of Ti, Cr, Fe and Co between gases by 0.45 eV on average, or 18% (HSE06 by 0.30 eV). The scale of Mo and Ti is set in a metallic crystal, and carries over to other materials less well. On such scales r²SCAN's binding energies of gases were off from measurements by -0.1 to +0.1 eV for Sn, -1.2 to -0.3 eV for Ti, -1.1 to -0.3 eV for Cr, +0.3 to +0.4 eV for Fe and +0.2 to +0.9 eV for Co (at most 0.3%), and no other element was tested. A distance between such a line and another element's has that error too, and shifts between like compounds should be surer. On the molecules by which we chose the PAW files, r²SCAN's shifts differed on average from those of all-electron PySCF, whose whole core relaxes, by 0.17 eV for Mo (3%; 4 molecules; 0.04 eV in the final-state part alone), 0.09 eV for Cl (3%; 7 molecules; 0.03 eV in the final-state part alone), 0.03 eV for O (2%; 8 molecules; 0.05 eV in the final-state part alone) and 0.09 eV for Ti (3%; 3 molecules; 0.10 eV in the final-state part alone). In tests on a few insulators and semiconductors, a line moved by 0.03 eV on average and 0.16 at most with the holes twice as far apart, at the same coverage (21 holes, in PBEsol); by 0.03 eV on average and 0.10 at most with a thicker slab (9 holes, in PBEsol); by 0.01 eV on average and 0.08 at most with a finer k-mesh (15 holes, in PBEsol); by 0.03 eV on average and 0.13 at most with a cutoff of 600 eV and exact projectors (9 holes, in r²SCAN). Between our thin slabs of one compound, the distance of the substrate's own lines from each other varies by up to about 0.4 eV (0.7 in SrTiO₃). No shift of a surface species from a free molecule was checked against measurements, and such a one also has the error of the face's vacuum level. The lines are for this coverage, and include the field of the species in the other cells. In three PBEsol tests outside metals, a quarter of the coverage moved a line by 0.14 to 0.37 eV, or 14 to 27% of the species' change to the vacuum level. A line also depends on its structure: bonds 0.02 Å shorter moved one molecule's Hf 4f by 0.22 eV.", "substrate": {"about": "Its own lines are of a hole on one atom near the clean slab's middle, which is only 4 Å under its outermost atoms, moved by their initial-state shifts to the mean of that element's atoms there.", "binding_energy_eV": {"Ti 2p3/2": {"r²SCAN": 463.75, "HSE06": 464.07, "PBEsol": 463.3}, "O 1s": {"r²SCAN": 536.06, "HSE06": 536.14, "PBEsol": 536.12}}, "standard_deviation_of_those_atoms'_levels_in_r²SCAN_eV": {"Ti": 0.2, "O": 0.26}, "electronic_permittivity_in_the_slab's_middle_in_r²SCAN": 6.2, "change_of_the_vacuum_level_from_the_clean_face's_in_r²SCAN_eV": 0.4}, "lines": [{"line": "Mo 3d5/2", "atom": "Mo1", "which_is": "Mo in ClMoO2, bonded to 2 O and Cl, and to 3 O of the surface", "atoms_like_it_with_itself": 1, "bond_lengths_ang": {"O": [1.67, 1.82], "Cl": [2.43], "surface O": [1.9, 2.03, 2.36]}, "height_over_the_clean_face's_outermost_heavy_atom_ang": 0.9, "doubt": "Its energy was slow to settle, probably as electrons drifted into a level that the hole pulls down. So every functional's value may include some or all of that transfer, and a measured line may be split, or lie higher. The functionals differ by over 1 eV, which is far more than usual.", "binding_energy_eV": {"r²SCAN": 238.28, "HSE06": 239.18, "PBEsol": 237.7}, "shifts": [{"from": "free MoO2Cl2's Mo bonded to 2 O and 2 Cl", "eV": {"r²SCAN": -1.34, "HSE06": -1.1, "PBEsol": -1.44}, "initial-state_part_in_r²SCAN_eV": 0.72, "final-state_part_in_r²SCAN_eV": -2.06}], "in_r²SCAN": {"bader_charge_without_and_with_the_hole_e": [2.67, 2.37], "species'_gain_of_bader_electrons_with_the_hole": 0.66, "correction_for_the_hole's_images_already_included_eV": 2.76}}, {"line": "Cl 2p3/2", "atom": "Cl2", "which_is": "Cl in ClMoO2, bonded to Mo, and to Ti of the surface", "atoms_like_it_with_itself": 1, "bond_lengths_ang": {"Mo": [2.43], "surface Ti": [2.6]}, "height_over_the_clean_face's_outermost_heavy_atom_ang": 1.2, "binding_energy_eV": {"r²SCAN": 204.43, "HSE06": 204.56, "PBEsol": 204.41}, "shifts": [{"from": "free MoO2Cl2's Cl bonded to Mo", "eV": {"r²SCAN": -2.12, "HSE06": -2.03, "PBEsol": -2.16}, "initial-state_part_in_r²SCAN_eV": -0.48, "final-state_part_in_r²SCAN_eV": -1.64}], "in_r²SCAN": {"bader_charge_without_and_with_the_hole_e": [-0.56, 0.07], "species'_gain_of_bader_electrons_with_the_hole": 0.31, "correction_for_the_hole's_images_already_included_eV": 2.81}}, {"line": "O 1s", "atom": "O3", "which_is": "O in ClMoO2, bonded to Mo, and to Ti of the surface", "atoms_like_it_with_itself": 1, "bond_lengths_ang": {"Mo": [1.82], "surface Ti": [1.95]}, "height_over_the_clean_face's_outermost_heavy_atom_ang": 0.7, "binding_energy_eV": {"r²SCAN": 536.27, "HSE06": 536.37, "PBEsol": 536.31}, "shifts": [{"from": "the substrate's own line", "eV": {"r²SCAN": 0.21, "HSE06": 0.23, "PBEsol": 0.2}, "initial-state_part_in_r²SCAN_eV": 0.32, "final-state_part_in_r²SCAN_eV": -0.11}, {"from": "free MoO2Cl2's O bonded to Mo", "eV": {"r²SCAN": -2.13, "HSE06": -2.07, "PBEsol": -2.15}, "initial-state_part_in_r²SCAN_eV": -0.2, "final-state_part_in_r²SCAN_eV": -1.93}], "in_r²SCAN": {"bader_charge_without_and_with_the_hole_e": [-0.95, -0.65], "species'_gain_of_bader_electrons_with_the_hole": 0.45, "correction_for_the_hole's_images_already_included_eV": 2.73}}, {"line": "Cl 2p3/2", "atom": "Cl4", "which_is": "Cl, bonded to Ti of the surface", "atoms_like_it_with_itself": 1, "bond_lengths_ang": {"surface Ti": [2.21]}, "height_over_the_clean_face's_outermost_heavy_atom_ang": 1.3, "binding_energy_eV": {"r²SCAN": 203.94, "HSE06": 204.03, "PBEsol": 203.93}, "shifts": [{"from": "free MoO2Cl2's Cl bonded to Mo", "eV": {"r²SCAN": -2.6, "HSE06": -2.56, "PBEsol": -2.63}, "initial-state_part_in_r²SCAN_eV": -0.91, "final-state_part_in_r²SCAN_eV": -1.69}], "in_r²SCAN": {"bader_charge_without_and_with_the_hole_e": [-0.5, 0.11], "species'_gain_of_bader_electrons_with_the_hole": 0.32, "correction_for_the_hole's_images_already_included_eV": 2.79}}, {"line": "O 1s", "atom": "O5", "which_is": "O in ClMoO2, bonded to Mo", "atoms_like_it_with_itself": 1, "bond_lengths_ang": {"Mo": [1.67]}, "height_over_the_clean_face's_outermost_heavy_atom_ang": 2.5, "binding_energy_eV": {"r²SCAN": 536.71, "HSE06": 536.89, "PBEsol": 536.69}, "shifts": [{"from": "the substrate's own line", "eV": {"r²SCAN": 0.65, "HSE06": 0.75, "PBEsol": 0.58}, "initial-state_part_in_r²SCAN_eV": 0.67, "final-state_part_in_r²SCAN_eV": -0.02}, {"from": "free MoO2Cl2's O bonded to Mo", "eV": {"r²SCAN": -1.69, "HSE06": -1.55, "PBEsol": -1.77}, "initial-state_part_in_r²SCAN_eV": 0.16, "final-state_part_in_r²SCAN_eV": -1.85}], "in_r²SCAN": {"bader_charge_without_and_with_the_hole_e": [-0.72, -0.47], "species'_gain_of_bader_electrons_with_the_hole": 0.48, "correction_for_the_hole's_images_already_included_eV": 2.81}}, {"line": "Ti 2p3/2", "atom": "Ti6", "which_is": "surface Ti bonded to 5 O, and to O of the species", "atoms_like_it_with_itself": 1, "bond_lengths_ang": {"O": [1.92, 1.93, 1.97, 2.01, 2.04], "species O": [1.95]}, "height_over_the_clean_face's_outermost_heavy_atom_ang": -1.2, "binding_energy_eV": {"r²SCAN": 464.0, "HSE06": 464.37, "PBEsol": 463.53}, "shifts": [{"from": "the substrate's own line", "eV": {"r²SCAN": 0.25, "HSE06": 0.3, "PBEsol": 0.23}, "initial-state_part_in_r²SCAN_eV": 0.26, "final-state_part_in_r²SCAN_eV": -0.01}], "in_r²SCAN": {"bader_charge_without_and_with_the_hole_e": [2.33, 2.11], "correction_for_the_hole's_images_already_included_eV": 2.59}}, {"line": "O 1s", "atom": "O7", "which_is": "surface O bonded to 3 Ti, and to Mo of the species", "atoms_like_it_with_itself": 1, "bond_lengths_ang": {"Ti": [1.95, 2.01, 2.11], "species Mo": [2.36]}, "height_over_the_clean_face's_outermost_heavy_atom_ang": -1.3, "binding_energy_eV": {"r²SCAN": 536.06, "HSE06": 536.2, "PBEsol": 536.12}, "shifts": [{"from": "the substrate's own line", "eV": {"r²SCAN": 0.01, "HSE06": 0.06, "PBEsol": 0.0}, "initial-state_part_in_r²SCAN_eV": -0.12, "final-state_part_in_r²SCAN_eV": 0.13}], "in_r²SCAN": {"bader_charge_without_and_with_the_hole_e": [-1.23, -0.8], "correction_for_the_hole's_images_already_included_eV": 2.59}}, {"line": "Ti 2p3/2", "atom": "Ti8", "which_is": "surface Ti bonded to 5 O, and to Cl of the species", "atoms_like_it_with_itself": 2, "bond_lengths_ang": {"O": [1.84, 1.94, 1.94, 1.95, 1.96], "species Cl": [2.6]}, "height_over_the_clean_face's_outermost_heavy_atom_ang": -1.4, "doubt": "Its energy was slow to settle, probably as electrons drifted into a level that the hole pulls down. So every functional's value may include some or all of that transfer, and a measured line may be split, or lie higher. ", "binding_energy_eV": {"r²SCAN": 463.84, "HSE06": 464.18, "PBEsol": 463.37}, "shifts": [{"from": "the substrate's own line", "eV": {"r²SCAN": 0.09, "HSE06": 0.11, "PBEsol": 0.07}, "initial-state_part_in_r²SCAN_eV": 0.09, "final-state_part_in_r²SCAN_eV": 0.0}], "in_r²SCAN": {"bader_charge_without_and_with_the_hole_e": [2.3, 2.08], "range_of_the_like_atoms'_initial-state_shifts_from_this_one_eV": [0.0, 0.06], "correction_for_the_hole's_images_already_included_eV": 2.55}}, {"line": "O 1s", "atom": "O9", "which_is": "surface O bonded to 2 Ti, and to Mo of the species", "atoms_like_it_with_itself": 2, "bond_lengths_ang": {"Ti": [2.01, 2.04], "species Mo": [2.03]}, "height_over_the_clean_face's_outermost_heavy_atom_ang": 0.0, "binding_energy_eV": {"r²SCAN": 535.98, "HSE06": 536.09, "PBEsol": 536.05}, "shifts": [{"from": "the substrate's own line", "eV": {"r²SCAN": -0.08, "HSE06": -0.05, "PBEsol": -0.06}, "initial-state_part_in_r²SCAN_eV": -0.1, "final-state_part_in_r²SCAN_eV": 0.02}], "in_r²SCAN": {"bader_charge_without_and_with_the_hole_e": [-1.15, -0.76], "range_of_the_like_atoms'_initial-state_shifts_from_this_one_eV": [0.0, 0.28], "correction_for_the_hole's_images_already_included_eV": 2.66}}], "agreement_of_the_functionals": {"shifts_whose_sign_they_agree_on": 8, "shifts_whose_sign_they_disagree_on": 0, "other_shifts_within_0.1_eV_of_zero_in_one_or_more": 3, "their_mean_span": "0.11 eV, or 11% of the shifts' mean size"}, "clean_face's_top_atoms'_binding_energies_in_r²SCAN_eV": ["O bonded to 2 Ti, 0.0 Å deep: 535.33", "Ti bonded to 6 O, 1.1 Å deep: 463.20", "O bonded to 3 Ti, 1.1 Å deep: 536.12", "Ti bonded to 5 O, 1.4 Å deep: 463.79", "O bonded to 3 Ti, 2.6 Å deep: 535.43"], "structure": {"about": "In Å, with z along the outward normal. The atoms with lines are numbered, and the rest of the species and the slab's nearest atoms follow.", "cell_ang": [[10.972, 0.0, 0.0], [3.312, 10.46, 0.0], [0.0, 0.0, 23.0]], "atoms": ["Mo1 0.00 0.00 0.00", "Cl2 2.40 -0.30 0.27", "O3 -0.08 -1.80 -0.21", "Cl4 -3.65 2.87 0.36", "O5 -0.35 0.33 1.60", "Ti6 0.09 -2.36 -2.08", "O7 0.57 -0.41 -2.25", "Ti8 2.51 -0.60 -2.30", "O9 0.52 1.74 -0.91", "O 2.53 -0.61 -4.15", "O -1.63 0.25 -0.95", "O -0.38 -4.22 -1.99", "O 2.01 -2.46 -2.06", "O 4.44 -0.70 -2.07", "O 2.97 1.30 -2.16", "O -1.87 -2.25 -2.12", "Ti 1.80 2.88 -1.96", "O 0.09 -2.35 -4.11", "Ti -0.69 1.27 -2.49", "Ti -3.76 2.89 -1.85", "O 0.59 2.10 -3.50", "O -1.79 2.76 -2.13", "O -1.85 0.26 -3.51", "Ti 4.89 1.13 -2.40", "O -2.77 -5.99 -1.98", "Ti -2.28 -4.12 -2.37", "O -3.24 4.77 -2.06", "O -4.16 1.01 -2.06", "O 2.94 3.72 -0.89", "O -5.66 2.99 -2.06", "O 0.14 0.12 -5.43", "Ti 1.28 -1.48 -5.38", "O 4.42 -3.21 -3.45"]}, "run_times": ["the ground state of a slab in VASP, in PBEsol and then r²SCAN, with its answer to a field (131 atoms): 1,840 s on 16 vCPUs (AMD EPYC).", "the ground state of a slab in VASP, in PBEsol and then r²SCAN and then HSE06 (131 atoms): 4,208 s on 16 vCPUs (AMD EPYC).", "a core hole of a slab in VASP, in PBEsol and then r²SCAN, 9 runs (131 atoms): 521 to 1,089 s each on 16 vCPUs (AMD EPYC, Intel Xeon).", "a core hole of a slab in VASP, in PBEsol and then r²SCAN and then HSE06, 9 runs (131 atoms): 1,785 to 3,735 s each on 16 vCPUs (AMD EPYC, Intel Xeon)."]}